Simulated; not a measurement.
{"formula": "Sr7H12Br2", "space_group": "P-6", "property": "Seebeck coefficient against doping and temperature", "of": {"carriers": "electrons"}, "method": {"name": "Boltzmann equation at a constant relaxation time, on HSE06's bands with spin–orbit coupling, as our own script fitted them to its levels and r²SCAN's", "program": "The DFT code and BoltzTraP2 26.3.1", "known_error": "In our only tests with gaps over 1 eV in r²SCAN, on three oxides and TiCoSb, whose gaps reach 2.2 eV, it fell short of all 14 measured coefficients, typically by a third. Our checks add no k-points between the lines that a note describes, so a value can occasionally be off by several times what they show, above all where many bands cross near an edge, as in a supercell."}, "notes": ["Each mass is that of one parabolic band with as many electrons and the same conductivity or Seebeck coefficient.", "The values without an axis are for grains of all orientations side by side.", "While one sign of carrier conducts, the coefficient depends on how the relaxation time changes with energy, and not on its length. The second set of values has scattering in proportion to the density of states, which in doped crystals missed measurements by more, nearly always falling short, and sometimes had the wrong sign.", "Doping only moves the Fermi level in the static crystal's bands, which is crude at 10²¹ per cm³. Phonon drag and polarons are left out, and whether the crystal can be so doped or so heated isn't calculated.", "The remaining notes are on the crystal's structure and ground state.", "The gap in r²SCAN is typically 20 to 30% too narrow, by our tests."], "caution": "Some of these results are doubtful; see the notes after them.", "structure": {"cell": {"a": 10.047, "c": 4.003}, "sites": [["Sr", "1a", 0, 0, 0], ["Sr", "3j", 0.4079, 0.1001, 0], ["Sr", "3k", 0.1098, 0.7169, 0.5], ["H", "3j", 0.121, 0.2746, 0], ["H", "3j", 0.4236, 0.3622, 0], ["H", "3k", 0.0501, 0.4396, 0.5], ["H", "3k", 0.2135, 0.1088, 0.5], ["Br", "1c", "1/3", "2/3", 0], ["Br", "1f", "2/3", "1/3", 0.5]], "relaxed_in": "r²SCAN", "starting_structure": "a calculated one from the Materials Project"}, "values": {"net_doping_per_cm3": [1e+18, 1e+19, 1e+20, 1e+21], "seebeck_coefficient_microvolt_per_K": {"300 K": [-638, -441, -249, -93], "600 K": [-740, -542, -346, -168], "900 K": [-792, -594, -396, -206]}, "seebeck_coefficient_with_scattering_by_density_of_states_microvolt_per_K": {"300 K": [-571, -374, -195, -53], "600 K": [-677, -479, -285, -110], "900 K": [-734, -536, -339, -155]}, "seebeck_coefficient_by_axis_microvolt_per_K": {"a": {"300 K": [-641, -443, -252, -88], "600 K": [-726, -528, -330, -143], "900 K": [-771, -573, -375, -183]}, "c": {"300 K": [-635, -437, -245, -100], "600 K": [-755, -557, -362, -192], "900 K": [-811, -613, -415, -224]}}, "conductivity_over_relaxation_time_1e18_per_ohm_m_s": {"300 K": [0.011, 0.11, 1.0, 9.2], "600 K": [0.0096, 0.096, 0.95, 9.0], "900 K": [0.0088, 0.088, 0.88, 8.4]}, "conductivity_over_relaxation_time_by_axis_1e18_per_ohm_m_s": {"a": {"300 K": [0.0088, 0.088, 0.85, 7.8], "600 K": [0.0075, 0.075, 0.74, 6.8], "900 K": [0.0063, 0.063, 0.63, 5.7]}, "c": {"300 K": [0.015, 0.15, 1.4, 12], "600 K": [0.014, 0.14, 1.4, 14], "900 K": [0.014, 0.14, 1.4, 14]}}, "fermi_level_above_the_conduction_band_bottom_eV": {"300 K": [-0.12, -0.06, 0.0, 0.11], "600 K": [-0.31, -0.19, -0.07, 0.08], "900 K": [-0.52, -0.34, -0.16, 0.04]}, "conductivity_mass_in_electron_masses": {"300 K": [2.6, 2.6, 2.7, 3.1], "600 K": [2.9, 2.9, 3.0, 3.1], "900 K": [3.2, 3.2, 3.2, 3.3]}, "seebeck_mass_in_electron_masses": {"300 K": [3.1, 3.1, 3.1, 3.3], "600 K": [3.4, 3.4, 3.4, 3.6], "900 K": [3.4, 3.4, 3.4, 3.4]}, "highest_power_factor_over_relaxation_time_1e10_W_per_m_K2_s": {"300 K": 8.1, "600 K": 25, "900 K": 36}, "doping_at_that_power_factor_per_cm3": {"300 K": 4e+20, "600 K": 1e+21, "900 K": 1e+21}, "seebeck_coefficient_at_that_power_factor_microvolt_per_K": {"300 K": -152, "600 K": -168, "900 K": -206}, "gap_of_these_bands_eV": 4.75}, "ground_state": {"method": "r²SCAN", "program": "dft", "energy_above_hull_meV_per_atom": 0, "magnetic_order": "none"}, "notes_on_the_results": {"notes": ["The bands are r²SCAN's, corrected by a fit to HSE06's own levels at 36 k-points. Near the edges the fit misses a point that is left out of it by about 3 meV, on average.", "The bands have a gap of 4.75 eV, against a gap of 4.24 eV in r²SCAN with spin–orbit coupling.", "Within 0.3 eV of their bottom, the conduction bands have minima at H (2 valleys, in one spin–orbit branch), at H (2 valleys, in one spin–orbit branch, 0.02 eV higher), at H (2 valleys, 0.11 eV higher), at Γ (one valley, 0.16 eV higher) and further off at other points. Valleys with a barrier of under 15 meV between them count as one. Where the coupling parts the spins, a valley that is named for a point may lie beside it. Where two bands cross, the interpolation can make the crossing look like a valley.", "The sums count the calculated bands' states within 1.2 eV of the band edges, with BoltzTraP2's limit on the Fermi function's argument (fd._FD_XMAX) set to 60. For the second set, our script finds the mean squared velocity at each energy in bins of 0.005 meV, on up to eight randomly shifted k-meshes.", "BoltzTraP2 interpolated the bands from 394 k-points that symmetry leaves distinct, and misses further points near the edges by about 1 meV. The crystal's lattice planes lie up to 8.7 Å apart, so each k-point near a band edge was put on a line of 16 across the zone, at right angles to those planes. As a check, the sums were repeated with lines of half as many, with other random shifts. That changes the given tables of Seebeck coefficients and conductivities by 3% or less, with a coefficient's size taken as at least 86 μV/K and at most 500.", "The highest power factor is sought among the dopings of 10¹⁷ to 10²¹ per cm³ that give the coefficient the carriers' own sign, and leave the Fermi level within 0.5 eV of the gap. At 600 and 900 K it is still rising at one of those limits."]}, "run_times": {"this_property": ["r²SCAN+SOC single point with band energies, 4 runs (21 atoms, 54 k-points): from 13 s (bands at 4 k-points) to 53 s (bands at 104 k-points) on 16 vCPUs (AMD EPYC), summing to 1.8 min.", "Gaussian-process model of a hybrid's correction to the bands, 3 runs: 1 s each on 4 vCPUs (AMD EPYC), summing to 3 s.", "HSE06+SOC single point with band energies, 2 runs (21 atoms, 16 k-points, light settings): 3.9 min (bands at 12 k-points) and 6.3 min (bands at 18 k-points) on 16 vCPUs (AMD EPYC).", "r²SCAN+SOC single point with band energies, 3 runs (21 atoms, 54 k-points): from 2.1 min to 2.5 min (both of those: bands at 104 k-points) on 16 vCPUs (Intel Xeon), summing to 6.9 min.", "BoltzTraP2, band interpolation and Boltzmann transport, 2 runs (21 atoms, 34 bands): 33 s (118 irreducible k-points) and 36 s (394 irreducible k-points) on 4 vCPUs (AMD EPYC).", "BoltzTraP2, band interpolation and search for valleys (21 atoms, 34 bands, 87 irreducible k-points): 4 s on 4 vCPUs (AMD EPYC).", "Together these used 5.1 vCPU-hours."]}}